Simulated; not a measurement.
{"formula": "SrPt12B6", "space_group": "R-3m", "property": "electric field gradients and quadrupole couplings", "method": {"name": "r²SCAN", "program": "dft", "known_error": "These runs use's own PAW data, which differ from the ground state's."}, "notes": ["The gradients are for atoms at rest. Vzz is the tensor's principal value of largest size. A coupling is the size of eQVzz/h, for the isotope's tabulated quadrupole moment Q (Stone, IAEA, INDC(NDS)-0833, 2021). A site's number counts its element's sites in the structure's order.", "Spin–orbit coupling is left out, which can move the gradients at and beside Pt. In our tests it moved some heavy elements' by next to nothing, and Bi's in Bi₂Se₃ by over half."], "caution": "Some of these results are doubtful; see the notes after them.", "values": {"sites": {"Sr": {"Vzz_1e21_V_per_m2": -2.04, "asymmetry": 0.0, "isotope": "87Sr", "quadrupole_coupling_size_MHz": 15.0, "highest_NQR_line_MHz": 2.5}, "Pt1": {"Vzz_1e21_V_per_m2": 15.3, "asymmetry": 0.51, "Vzz_axis": "at 82° to its shortest bond (to B)"}, "Pt2": {"Vzz_1e21_V_per_m2": 16.8, "asymmetry": 0.27, "Vzz_axis": "at 68° to its shortest bond (to B)"}, "B": {"Vzz_1e21_V_per_m2": 1.68, "asymmetry": 0.0, "isotope": "11B", "quadrupole_coupling_size_MHz": 1.65, "highest_NQR_line_MHz": 0.825}}}, "structure": {"cell": {"a": 11.025, "c": 8.018}, "sites": [["Sr", "3a", 0, 0, 0], ["Pt", "18g", 0.3768, 0, 0.5], ["Pt", "18h", 0.0965, 0.9035, 0.3757], ["B", "18h", 0.1181, 0.8819, 0.6693]], "relaxed_in": "r²SCAN", "starting_structure": "a calculated one from the Alexandria database"}, "ground_state": {"method": "r²SCAN", "program": "dft", "energy_above_hull_meV_per_atom": 83, "magnetic_order": "none"}, "notes_on_the_results": {"notes": ["By Löwdin's projections in the DFT code, Pt1's d orbitals hold 8.89 electrons, and dxy + dx²−y² − (dxz + dyz)/2 − dz² is −0.28, with z along the axis of Vzz; Pt2's d orbitals hold 8.85 electrons, and dxy + dx²−y² − (dxz + dyz)/2 − dz² is −0.11, with z along the axis of Vzz. These counts move charge from anions to cations, so they compare only between sites with like neighbours, and to about 0.03 electron. A positive imbalance makes Vzz more positive, but uneven p orbitals, which aren't counted, often outweigh it.", "The gradient at Pt1 and Pt2 is what is left of large parts that cancel.", "At Sr and B, a coarser mesh of k-points may change the gradient by up to a quarter, or by 0.04 × 10²¹ V/m² where it is small.", "We haven't compared a gradient at Pt1 and Pt2 with measurement, so the known error doesn't cover it."]}, "run_times": {"this_property": ["r²SCAN single point with electric field gradients (19 atoms, 9×9×9 k-mesh): 1.9 min on 4 vCPUs (Intel Xeon).", "r²SCAN single point with electric field gradients on a coarser k-mesh as a check (19 atoms, 7×7×7 k-mesh): 66 s on 4 vCPUs (Intel Xeon).", "r²SCAN single point (19 atoms, 7×7×7 k-mesh): 34 s on 16 vCPUs (Intel Xeon).", "Together these used 21 vCPU-minutes."]}}